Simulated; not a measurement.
{"formula": "RbLuNiO3", "space_group": "Cmcm", "property": "band gap", "method": {"name": "HSE06, without phonons or spin–orbit coupling", "program": "dft", "known_error": "In our tests on 44 magnetic insulators of 3d metals, HSE06 missed the measured gap, mostly an edge of absorption, by 0.7 eV on average, and was usually too wide."}, "notes": ["Whether the gap is direct is judged in the zone of the magnetic cell, which is twice as large as the crystal's primitive cell and folds its bands.", "Excitations within a partly filled d shell can absorb light far below this gap.", "The remaining notes are on the crystal's structure and ground state.", "r²SCAN+U can choose the wrong magnetic order, or give one to a crystal that really has none."], "values": {"band_gap_eV": 3.46, "gap_type": "indirect", "least_direct_gap_eV": 3.53, "sizes_of_the_largest_moments_within_atomic_spheres_μB": {"Ni": 1.58}}, "structure": {"cell": {"a": 3.415, "b": 12.912, "c": 8.944}, "sites": [["Rb", "4c", 0, 0.2883, 0.25], ["Lu", "4a", 0, 0, 0], ["Ni", "4c", 0, 0.564, 0.25], ["O", "4c", 0, 0.9771, 0.25], ["O", "8f", 0, 0.393, 0.5453]], "relaxed_in": "r²SCAN+U (U = 2.4 eV on Ni)", "starting_structure": "a calculated one from the Open Quantum Materials Database"}, "ground_state": {"method": "r²SCAN+U", "program": "dft", "energy_above_hull_meV_per_atom": 134, "band_gap_eV": 2.29, "magnetic_order": "antiferromagnetic"}, "run_times": {"this_property": ["HSE06 single point with band energies (24 atoms, 20 k-points, bands at 7 k-points, spin-polarised): 92 s on 16 vCPUs (Intel Xeon)."]}}